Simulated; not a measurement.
{"formula": "La6CuIn3", "space_group": "Pnnm", "property": "plasma frequency and Fermi velocity", "method": {"name": "r²SCAN", "program": "The DFT code and BoltzTraP2 26.3.1", "known_error": "In our tests on 28 metals, its plasma frequencies missed the measured ones by 13% in the median and were mostly too high, most of all in the magnets Fe and FeSn, at 1.7 and 2.6 times the measured."}, "notes": ["BoltzTraP2 interpolated the bands from 1071 irreducible k-points. The sums over the Fermi surface are at 300 K, without spin–orbit coupling. The plasma frequency is Drude's, unscreened. All electrons are taken to have one mean free path λ, which isn't calculated. Correlations that make electrons heavier are left out."], "structure": {"cell": {"a": 9.683, "b": 11.564, "c": 5.646}, "sites": [["La", "4g", -0.0007, 0.2317, 0], ["La", "4g", 0.3283, 0.9511, 0], ["La", "4g", 0.3396, 0.5578, 0], ["Cu", "2a", 0, 0, 0], ["In", "2c", 0, 0.5, 0], ["In", "4g", 0.333, 0.2547, 0]], "relaxed_in": "r²SCAN", "starting_structure": "a calculated one from the Alexandria database"}, "values": {"plasma_frequency_eV": 1.46, "rms_fermi_velocity_1e5_m_per_s": 2.06, "resistivity_times_mean_free_path_1e-16_ohm_m2": 52.1, "lowest_plasma_frequency_eV": 1.36, "highest_plasma_frequency_eV": 1.57, "resistivity_times_mean_free_path_along_best_axis_1e-16_ohm_m2": 44.1, "resistivity_times_mean_free_path_along_worst_axis_1e-16_ohm_m2": 57.9}, "ground_state": {"method": "r²SCAN", "program": "dft", "energy_above_hull_meV_per_atom": 74, "magnetic_order": "none"}, "notes_on_the_results": {"notes": ["The plasma frequency is 1.57 eV along a, 1.44 along b and 1.36 along c, with a root mean square of 1.46. On their own k-mesh, these sums have 0.61 states per eV and atom at the Fermi level.", "The resistivity times λ is 44.1 × 10⁻¹⁶ Ω m² along a, 56.8 along b and 57.9 along c, with a harmonic mean of 52.1."]}, "run_times": {"this_property": ["r²SCAN single point with band energies, 9 runs (20 atoms, 72 k-points): from 42 s (bands at 32 k-points) to 6.8 min (bands at 1,071 k-points) on 16 vCPUs (Intel Xeon), summing to 26 min.", "BoltzTraP2, band interpolation and Boltzmann transport, 5 runs (20 atoms, 12 bands): from 2 s (69 irreducible k-points) to 11 s (1,071 irreducible k-points) on 4 vCPUs (AMD EPYC), summing to 23 s.", "Together these used 6.8 vCPU-hours."]}}